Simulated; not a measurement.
{"formula": "Ge3AsP2", "space_group": "C2/m", "property": "electric field gradients and quadrupole couplings", "method": {"name": "r²SCAN+rVV10", "program": "dft", "known_error": "In our tests on 74 crystals, 83 quadrupole couplings of various elements lay typically 10% from the measured ones, and within 25% four times in five, though small ones can be far off."}, "notes": ["The gradients are for atoms at rest. Vzz is the tensor's principal value of largest size. A coupling is the size of eQVzz/h, for the isotope's tabulated quadrupole moment Q (Stone, IAEA, INDC(NDS)-0833, 2021). A site's number counts its element's sites in the structure's order."], "caution": "The crystal's structure or ground state is in some doubt; see the notes after the results.", "values": {"sites": {"Ge1": {"Vzz_1e21_V_per_m2": -3.01, "asymmetry": 0.37, "isotope": "73Ge", "quadrupole_coupling_size_MHz": 14.3, "highest_NQR_line_MHz": 2.35}, "Ge2": {"Vzz_1e21_V_per_m2": -2.4, "asymmetry": 0.13, "isotope": "73Ge", "quadrupole_coupling_size_MHz": 11.4, "highest_NQR_line_MHz": 1.89}, "Ge3": {"Vzz_1e21_V_per_m2": -2.79, "asymmetry": 0.2, "isotope": "73Ge", "quadrupole_coupling_size_MHz": 13.2, "highest_NQR_line_MHz": 2.2}, "As": {"Vzz_1e21_V_per_m2": -6.42, "asymmetry": 0.15, "Vzz_axis": "at 53° to its shortest bond (to Ge)", "isotope": "75As", "quadrupole_coupling_size_MHz": 48.3, "highest_NQR_line_MHz": 24.2}, "P1": {"Vzz_1e21_V_per_m2": -5.12, "asymmetry": 0.04}, "P2": {"Vzz_1e21_V_per_m2": -5.52, "asymmetry": 0.0}}}, "structure": {"cell": {"a": 15.775, "b": 3.68, "c": 9.45, "beta": 103.79}, "sites": [["Ge", "4i", 0.069, 0, 0.0923], ["Ge", "4i", 0.2524, 0, 0.7077], ["Ge", "4i", 0.3708, 0, 0.5801], ["As", "4i", 0.3407, 0, 0.958], ["P", "4i", 0.0393, 0, 0.3271], ["P", "4i", 0.3435, 0, 0.3259]], "relaxed_in": "r²SCAN+rVV10", "starting_structure": "a calculated one from the Open Quantum Materials Database"}, "ground_state": {"method": "r²SCAN+rVV10", "program": "dft", "energy_above_hull_meV_per_atom": 4, "magnetic_order": "none"}, "notes_on_the_results": {"notes": ["By Löwdin's projections, As's p orbital along the axis of Vzz holds 1.25 electrons, and the two across it 1.06 each on average. These counts move charge from anions to cations, so they compare only between sites with like neighbours, and to about 0.03 electron. In our tests an imbalance of under 0.2 electron followed the gradient poorly.", "The remaining notes are on the crystal's structure and ground state.", "At its size, the gap in r²SCAN+rVV10 is typically 20 to 40% too narrow, by our tests, and can be under half the real one."]}, "run_times": {"this_property": ["r²SCAN+rVV10 single point with electric field gradients (12 atoms, 150 k-points): 11 s on 16 vCPUs (AMD EPYC).", "r²SCAN+rVV10 single point (12 atoms, 150 k-points): 13 s on 16 vCPUs (AMD EPYC).", "Together these used 6.4 vCPU-minutes."]}}